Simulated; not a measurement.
{"formula": "PaCuSi", "space_group": "P6_3/mmc", "property": "relaxed structure and formation energy", "method": {"name": "r²SCAN", "program": "dft", "known_error": "On compounds of Pa to Cm in our tests, with or without rVV10, it missed over 50 measured formation enthalpies by 0.07 to 0.08 eV per atom and 147 volumes by 2.2% on average. Its competing phases and elements may have used any of our builds. Put on one zero, their energies agreed within 0.13 meV per atom in nine of ten, but about one magnetic run in fifty ended in another state."}, "notes": ["A learned potential took the relaxation's first steps, and DFT finished it. No distortion of lower symmetry was looked for, except any that an order of spins or orbitals brings, so the crystal may be unstable against one.", "The values with spin–orbit coupling rest on a further run, with no atom moved. All the others leave it out. With Pa to Cm we haven't tested the coupling's effect on the formation energy against measurement, and it can differ much between functionals and between programs.", "The hull is built from a list of measured and predicted phases of these elements, in the same method. Most of those were relaxed by a learned potential and then loosely by DFT, which in a few left the potential's cell as it was.", "In our tests the cohesive energies of 22 transition metals missed by 0.4 eV per atom on average, and a compound carries its elements' errors in proportion.", "In our tests the cohesive energies of Th to Cm missed by up to 1 eV per atom.", "The states at the Fermi level are averaged over about 0.1 eV.", "Our list of phases has no other structure of this formula, so none was compared.", "Few compounds of Pa have been made, so a missing competing phase is likelier than usual.", "Protactinium has no stable isotope, so this crystal is radioactive.", "DFT can miss strong correlation in the 5f bands of protactinium, so the real states at the Fermi level may be quite different."], "values": {"formation_energy_eV_per_atom": -0.475, "energy_above_hull_meV_per_atom": 0, "cohesive_energy_eV_per_atom": 5.45, "band_gap_eV": 0.0, "states_at_fermi_level_per_eV_per_atom": 0.42, "unenhanced_sommerfeld_coefficient_mJ_per_K2_per_mol_of_atoms": 0.99, "density_g_per_cm3": 9.79, "volume_Å3_per_atom": 18.24, "magnetic_order": "none", "formation_energy_with_spin_orbit_eV_per_atom": -0.507, "band_gap_with_spin_orbit_eV": 0.0, "states_at_fermi_level_with_spin_orbit_per_eV_per_atom": 0.42, "dimensions_of_bonding": 3, "is_polar": false, "nearest_neighbours_Å": {"Cu–Si": 2.3, "Pa–Cu": 3.04}, "neighbours": {"Pa": "6 Cu at 3.04 Å and 6 Si at 3.04 Å", "Cu": "3 Si at 2.30 Å and 6 Pa at 3.04 Å", "Si": "3 Cu at 2.30 Å and 6 Pa at 3.04 Å"}, "shortest_distances_of_other_pairs_Å": {"Pa–Pa": 3.97, "Cu–Cu": 3.99, "Si–Si": 3.99}, "lowest_mixture_of_other_formulas": [{"formula": "Pa3Cu4Si4", "space_group": "Immm", "share_of_atoms": 0.881, "formation_energy_eV_per_atom": -0.472, "structure_is_from": "OQMD"}, {"formula": "Pa7Si", "space_group": "Fm-3m", "share_of_atoms": 0.103, "formation_energy_eV_per_atom": -0.183, "structure_is_from": "Alexandria"}, {"formula": "PaCu5", "space_group": "F-43m", "share_of_atoms": 0.015, "formation_energy_eV_per_atom": -0.064, "structure_is_by_analogy": true}], "energy_above_that_mixture_meV_per_atom": -39}, "structure": {"cell": {"a": 3.991, "c": 7.931}, "sites": [["Pa", "2a", 0, 0, 0], ["Cu", "2c", "1/3", "2/3", 0.25], ["Si", "2d", "1/3", "2/3", 0.75]], "relaxed_in": "r²SCAN", "before_relaxation": {"source": "a calculated one from the Alexandria database", "space_group": "P6_3/mmc", "cell": {"a": 4.022, "c": 7.897}, "sites": [["Pa", "2a", 0, 0, 0], ["Cu", "2c", "1/3", "2/3", 0.25], ["Si", "2d", "1/3", "2/3", 0.75]]}}, "notes_on_the_results": {"notes": ["The formation energy is relative to tetragonal Pa, fcc Cu and diamond Si.", "The relaxed crystal is itself among the listed phases, one from Alexandria.", "No lower state came from starting with parallel or opposed spins."]}, "run_times": {"relaxation_and_ground_state": ["The learned potential PET-MAD, first guess at the structure, which DFT may not use (6 atoms): 16 s on 4 vCPUs (AMD EPYC).", "r²SCAN single point, 10 runs: from 5 s (6 atoms, 405 k-points, spin-polarised, light settings) to 23 s (12 atoms, 250 k-points, spin-polarised, light settings) on 4 vCPUs, summing to 2.1 min.", "r²SCAN single point, 2 runs (12 atoms, spin-polarised, light settings): 7 s (250 k-points) and 12 s (243 k-points) on 16 vCPUs.", "r²SCAN relaxation, 2 runs (6 atoms): 6 s (500 k-points, 3 steps) and 16 s (405 k-points, 7 steps) on 4 vCPUs (Intel Xeon).", "r²SCAN single point with band energies (6 atoms, 500 k-points, bands at 189 k-points): 3 s on 16 vCPUs (AMD EPYC).", "r²SCAN single point with density of states (6 atoms, 256 k-points, 2,048-point k-mesh for the density of states): 6 s on 4 vCPUs (Intel Xeon 6975P-C).", "r²SCAN+SOC single point with density of states (6 atoms, 256 k-points, 2,048-point k-mesh for the density of states): 2.7 min on 4 vCPUs (Intel Xeon 6975P-C).", "Together these used 28 vCPU-minutes."]}}